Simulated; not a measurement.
{"material": "BiScO₃/SrSn₀.₅Ti₀.₅O₃ on SrSn₀.₅Ti₀.₅O₃(001)", "family": "junctions of perovskite oxides", "design": {"substrate": "SrSn0.5Ti0.5O3", "face": "001", "first": "BiScO3", "second": "SrSn0.5Ti0.5O3"}, "junction": "BiScO₃/SrSn₀.₅Ti₀.₅O₃ on SrSn₀.₅Ti₀.₅O₃(001)", "structure": "perovskite", "substrate": "SrSn₀.₅Ti₀.₅O₃", "face": "(001)", "method": {"program": "dft", "version": "0.2.0 for most permittivities and relaxations of superlattices", "settings": "PAW at 520 eV. Each layer is relaxed in r²SCAN as a strained bulk crystal. Its band edges are those of a dielectric-dependent hybrid, which is PBE0 with its share of exact exchange set once to the inverse of the layer's electronic permittivity in r²SCAN. r²SCAN adds the shifts from a finer k-mesh and from spin–orbit coupling. The potentials at the atoms of an r²SCAN superlattice line up the two layers, whose middles are held while the interfaces relax, and the barriers are the mean of its two interfaces'."}, "check_against_measurements": {"summary": "The barrier for holes was compared with five measured junctions (Schafranek et al., 2011; Treske et al., 2015; Baniecki et al., 2017; Kim et al., 2019; Hoffmann et al., 2026), which are too few for a verdict. Two of the five are photoemission values that their authors think 0.3 and 0.4 eV too small, and two more junctions were left out since laboratories disagree. Its mean error was 0.58 eV in a value, more than the measured values' mean size of 0.34 eV, and 0.43 eV in a change between two junctions, which beats predicting no change (0.73 eV) only through one of the five. Two barriers calculated as 1.1 eV were measured as 0.16 and 0.30 eV, and one calculated as −0.54 eV as 0.15 eV. HSE06, which hadn't been chosen beforehand, did better on the same five, with 0.37 eV in a value and 0.16 eV in a change. The barrier for electrons did worse than predicting no change, with a mean error of 1.2 eV on six junctions, whose values were derived from valence offsets and gaps, or from tunnelling fits that their authors call underestimates (Kim et al., 2017 and 2019; Cho et al., 2021). Alloys and the gaps are unchecked.", "properties": {"barrier for holes": {"bar": "missed, with too few cases, an error in a change of 0.43 eV, against a bar of 0.35 and 0.73 for predicting no change, and an error in a value of 0.58 eV, against a bar of 0.17", "least_change_taken_as_resolved": "0.75 eV"}}, "failed": {"barrier for electrons": "an error in a change of 0.83 eV, against a bar of 0.13 and 0.27 for predicting no change"}}, "warnings": "An alloy is one small ordered cell, the interfaces are undoped, and the atoms don't vibrate. Whether a layer could be grown, or would relax its strain, separate or take another structure, is untested. Each bulk layer keeps a centre of inversion, so a ferroelectric is calculated unpolarised. The superlattice's free planes can polarise. In five junctions with a titanate, barring their moves in the plane changed the r²SCAN line-up by up to 0.05 eV. Relaxed in the DFT code's r²SCAN, eleven alloys' lattice constants lay from 0.1% below to 0.8% above the interpolated ones, so an alloy's strains can be out by that much. Two B cations in equal amounts are in rock-salt order, whose gap may be far from a random alloy's. The layers share an AO plane at one interface and a BO₂ plane at the other, and the barriers are the mean of the two. Those planes leave no charge even where the cations' valences differ, so any electron gas is left out.", "definitions": "The barrier for electrons is the second layer's conduction edge less the first's, and that for holes is the first's valence edge less the second's. Of the four methods, the last is the result, and the only one that the check against measurements speaks of. The substrate only sets the lattice in the plane. Strain is positive under tension, against a lattice that in an alloy is interpolated linearly between calculated ones.", "barriers_from_the_first_layer_into_the_second_eV": {"r²SCAN": {"electrons": -0.289, "holes": 0.647}, "HSE06": {"electrons": -0.116, "holes": 0.967}, "dielectric-dependent hybrid": {"electrons": 0.04, "holes": 1.173}, "that hybrid with spin–orbit coupling": {"electrons": 0.56, "holes": 1.143}}, "calculated_alignment": "straddling (type I)", "layers": [{"material": "BiScO₃", "is_an_ordered_model_of_an_alloy": false, "strains_along_the_cell_vectors_in_the_plane_percent": [-1.3, -1.3], "principal_strains_in_the_plane_percent": [-1.3, -1.3], "strain_along_the_growth_percent": 1.03, "mean_bonds_A": {"Sc–O": 2.109}, "mean_B_O_B_angles_degrees": {"in the plane": 143.2, "across the plane": 144.3}, "electronic_permittivity_r2scan": 6.05, "share_of_exact_exchange": 0.165, "orbitals_of_the_edges_r2scan": {"valence": {"O 2p": 0.762, "Sc 3d": 0.027, "Bi 6s": 0.19, "Bi 6p": 0.011}, "conduction": {"O 2s": 0.132, "O 2p": 0.112, "Sc 3s": 0.006, "Sc 4s": 0.012, "Sc 3d": 0.225, "Bi 6p": 0.513}}, "gap_eV": {"r²SCAN": 3.294, "HSE06": 3.937, "dielectric-dependent hybrid": 4.038, "that hybrid with spin–orbit coupling": 3.548}, "structure_before_relaxing_A": {"symbols": ["O", "O", "O", "O", "O", "O", "O", "O", "O", "O", "O", "O", "Sc", "Sc", "Sc", "Sc", "Bi", "Bi", "Bi", "Bi"], "cell": [[5.623, 0.0, 0.0], [0.0, 5.623, 0.0], [0.0, 0.0, 8.120453]], "positions": [[1.265175, 1.546325, -0.203006], [4.076675, 1.265175, 0.203006], [1.546325, 4.357825, -0.203006], [4.357825, 4.076675, 0.203006], [0.281158, 0.0, 2.030113], [2.530342, 2.8115, 2.030113], [1.265175, 1.546325, 4.263232], [4.076675, 1.265175, 3.857221], [1.546325, 4.357825, 4.263232], [4.357825, 4.076675, 3.857221], [-0.281158, 0.0, 6.09034], [3.092658, 2.8115, 6.09034], [0.0, 0.0, 0.0], [2.8115, 2.8115, 0.0], [0.0, 0.0, 4.060226], [2.8115, 2.8115, 4.060226], [2.8115, 0.0, 2.030113], [0.0, 2.8115, 2.030113], [2.8115, 0.0, 6.09034], [0.0, 2.8115, 6.09034]]}, "structure_after_relaxing_A": {"symbols": ["O", "O", "O", "O", "O", "O", "O", "O", "O", "O", "O", "O", "Sc", "Sc", "Sc", "Sc", "Bi", "Bi", "Bi", "Bi"], "cell": [[5.623, 0.0, 0.0], [0.0, 5.623, 0.0], [0.0, 0.0, 8.140066]], "positions": [[1.056577, 1.735019, 7.685198], [3.868077, 1.076481, 0.454869], [1.754923, 4.546519, 7.685198], [4.566423, 3.887981, 0.454869], [0.633472, 0.165321, 2.035017], [2.178028, 2.976821, 2.035017], [1.056577, 1.735019, 4.524902], [3.868077, 1.076481, 3.615165], [1.754923, 4.546519, 4.524902], [4.566423, 3.887981, 3.615165], [4.989528, -0.165321, 6.10505], [3.444972, 2.646179, 6.10505], [0.0, -0.0, 0.0], [2.8115, 2.8115, 0.0], [0.0, 0.0, 4.070033], [2.8115, 2.8115, 4.070033], [2.862742, -0.202979, 2.035017], [-0.051242, 2.608521, 2.035017], [2.760258, 0.202979, 6.10505], [0.051242, 3.014479, 6.10505]]}}, {"material": "SrSn₀.₅Ti₀.₅O₃", "is_an_ordered_model_of_an_alloy": true, "strains_along_the_cell_vectors_in_the_plane_percent": [0.0, 0.0], "principal_strains_in_the_plane_percent": [0.0, 0.0], "strain_along_the_growth_percent": -0.07, "mean_bonds_A": {"Sn–O": 2.05, "Ti–O": 1.96}, "mean_B_O_B_angles_degrees": {"in the plane": 165.6, "across the plane": 163.9}, "electronic_permittivity_r2scan": 4.54, "share_of_exact_exchange": 0.22, "orbitals_of_the_edges_r2scan": {"valence": {"O 2p": 0.996}, "conduction": {"O 2s": 0.089, "O 2p": 0.083, "Sn 5s": 0.169, "Ti 3d": 0.655}}, "gap_eV": {"r²SCAN": 3.652, "HSE06": 4.788, "dielectric-dependent hybrid": 5.251, "that hybrid with spin–orbit coupling": 5.251}, "structure_before_relaxing_A": {"symbols": ["O", "O", "O", "O", "O", "O", "O", "O", "O", "O", "O", "O", "Sn", "Ti", "Ti", "Sn", "Sr", "Sr", "Sr", "Sr"], "cell": [[5.623, 0.0, 0.0], [0.0, 5.623, 0.0], [0.0, 0.0, 7.953]], "positions": [[1.265175, 1.546325, -0.198803], [4.076675, 1.265175, 0.198803], [1.546325, 4.357825, -0.198803], [4.357825, 4.076675, 0.198803], [0.281181, 0.0, 1.98825], [2.530319, 2.8115, 1.98825], [1.265175, 1.546325, 4.175303], [4.076675, 1.265175, 3.777697], [1.546325, 4.357825, 4.175303], [4.357825, 4.076675, 3.777697], [-0.281181, 0.0, 5.96475], [3.092681, 2.8115, 5.96475], [0.0, 0.0, 0.0], [2.8115, 2.8115, 0.0], [0.0, 0.0, 3.9765], [2.8115, 2.8115, 3.9765], [2.8115, 0.0, 1.98825], [0.0, 2.8115, 1.98825], [2.8115, 0.0, 5.96475], [0.0, 2.8115, 5.96475]]}, "structure_after_relaxing_A": {"symbols": ["O", "O", "O", "O", "O", "O", "O", "O", "O", "O", "O", "O", "Sn", "Ti", "Ti", "Sn", "Sr", "Sr", "Sr", "Sr"], "cell": [[5.623, 0.0, 0.0], [0.0, 5.623, 0.0], [-0.008905, 0.0, 7.947456]], "positions": [[1.328224, 1.538531, 7.742741], [4.08254, 1.334478, 0.206767], [1.531555, 4.288522, 7.740688], [4.285872, 4.084469, 0.204715], [0.276612, 0.025645, 2.032455], [2.530435, 2.837145, 1.941273], [1.266588, 1.477022, 4.180495], [4.144176, 1.272969, 3.769013], [1.469919, 4.350031, 4.178443], [4.347508, 4.145978, 3.766961], [5.337483, -0.025645, 5.915001], [3.08366, 2.785855, 6.006182], [-0.0, 0.0, -0.0], [2.8115, 2.8115, 0.0], [-0.004452, 0.0, 3.973728], [2.807048, 2.8115, 3.973728], [2.825428, -0.067277, 1.986226], [-0.01838, 2.744223, 1.987502], [2.788667, 0.067277, 5.96123], [0.009476, 2.878777, 5.959953]]}}], "superlattice": {"thicknesses_A": {"BiScO₃": 22.4, "SrSn₀.₅Ti₀.₅O₃": 25.8}, "atoms_held": [1, 3, 6, 8, 11, 14, 17, 20, 23, 26, 29, 31, 34, 36, 39, 42, 45, 48, 51, 53, 56, 59, 63, 66, 70, 73, 76, 79, 82, 85, 89, 92, 95, 98, 102, 105, 108, 111, 115, 118], "structure_before_relaxing_A": {"symbols": ["O", "O", "O", "O", "O", "O", "O", "O", "O", "O", "O", "O", "O", "O", "O", "O", "O", "O", "O", "O", "O", "O", "O", "O", "O", "O", "O", "O", "O", "O", "O", "O", "O", "Sc", "Sc", "Sc", "Sc", "Sc", "Sc", "Sc", "Sc", "Sc", "Sc", "Sc", "Bi", "Bi", "Bi", "Bi", "Bi", "Bi", "Bi", "Bi", "Bi", "Bi", "Bi", "O", "O", "O", "O", "O", "O", "O", "O", "O", "O", "O", "O", "O", "O", "O", "O", "O", "O", "O", "O", "O", "O", "O", "O", "O", "O", "O", "O", "O", "O", "O", "O", "O", "O", "O", "O", "O", "O", "O", "Sn", "Sn", "Sn", "Ti", "Ti", "Ti", "Ti", "Ti", "Ti", "Ti", "Sn", "Sn", "Sn", "Sr", "Sr", "Sr", "Sr", "Sr", "Sr", "Sr", "Sr", "Sr", "Sr", "Sr", "Sr", "Sr"], "cell": [[5.623, 0.0, 0.0], [0.0, 5.623, 0.0], [-0.028941, 0.0, 48.214414]], "positions": [[1.027636, 1.735019, 47.759545], [1.056577, 1.735019, 7.685198], [1.056577, 1.735019, 15.825264], [3.868077, 1.076481, 8.594935], [3.868077, 1.076481, 16.735001], [1.725982, 4.546519, 47.759545], [1.754923, 4.546519, 7.685198], [1.754923, 4.546519, 15.825264], [4.566423, 3.887981, 8.594935], [4.566423, 3.887981, 16.735001], [0.633472, 0.165321, 2.035017], [0.633472, 0.165321, 10.175083], [0.633472, 0.165321, 18.315149], [2.178028, 2.976821, 2.035017], [2.178028, 2.976821, 10.175083], [2.178028, 2.976821, 18.315149], [1.056577, 1.735019, 4.524902], [1.056577, 1.735019, 12.664968], [1.056577, 1.735019, 20.805034], [3.868077, 1.076481, 3.615165], [3.868077, 1.076481, 11.755231], [3.868077, 1.076481, 19.895297], [1.754923, 4.546519, 4.524902], [1.754923, 4.546519, 12.664968], [1.754923, 4.546519, 20.805034], [4.566423, 3.887981, 3.615165], [4.566423, 3.887981, 11.755231], [4.566423, 3.887981, 19.895297], [4.989528, 5.457679, 6.10505], [4.989528, 5.457679, 14.245116], [3.444972, 2.646179, 6.10505], [3.444972, 2.646179, 14.245116], [3.444972, 2.646179, 22.385182], [0.0, 0.0, -0.0], [0.0, 0.0, 8.140066], [0.0, 0.0, 16.280132], [2.8115, 2.8115, 8.140066], [2.8115, 2.8115, 16.280132], [0.0, 0.0, 4.070033], [0.0, 0.0, 12.210099], [0.0, 0.0, 20.350165], [2.8115, 2.8115, 4.070033], [2.8115, 2.8115, 12.210099], [2.8115, 2.8115, 20.350165], [2.862742, 5.420021, 2.035017], [2.862742, 5.420021, 10.175083], [2.862742, 5.420021, 18.315149], [5.571758, 2.608521, 2.035017], [5.571758, 2.608521, 10.175083], [5.571758, 2.608521, 18.315149], [2.760258, 0.202979, 6.10505], [2.760258, 0.202979, 14.245116], [0.051242, 3.014479, 6.10505], [0.051242, 3.014479, 14.245116], [0.051242, 3.014479, 22.385182], [1.334903, 1.538531, 24.167331], [1.325998, 1.538531, 32.114787], [1.317093, 1.538531, 40.062243], [4.080314, 1.334478, 24.578813], [4.071409, 1.334478, 32.526269], [4.062504, 1.334478, 40.473725], [4.08254, 1.334478, 0.206767], [1.538234, 4.288522, 24.165278], [1.529329, 4.288522, 32.112734], [1.520424, 4.288522, 40.06019], [4.283646, 4.084469, 24.576761], [4.274741, 4.084469, 32.524217], [4.265836, 4.084469, 40.471673], [4.285872, 4.084469, 0.204715], [0.274386, 0.025645, 26.404501], [0.265481, 0.025645, 34.351957], [0.256576, 0.025645, 42.299413], [2.528209, 2.837145, 26.313319], [2.519304, 2.837145, 34.260775], [2.510399, 2.837145, 42.208231], [1.264362, 1.477022, 28.552541], [1.255457, 1.477022, 36.499997], [1.246552, 1.477022, 44.447453], [4.14195, 1.272969, 28.141059], [4.133045, 1.272969, 36.088515], [4.12414, 1.272969, 44.035971], [1.467693, 4.350031, 28.550489], [1.458788, 4.350031, 36.497945], [1.449883, 4.350031, 44.445401], [4.345282, 4.145978, 28.139007], [4.336377, 4.145978, 36.086463], [4.327472, 4.145978, 44.033919], [5.344162, 5.597355, 22.339591], [5.335257, 5.597355, 30.287047], [5.326352, 5.597355, 38.234503], [5.317447, 5.597355, 46.181959], [3.081434, 2.785855, 30.378228], [3.072529, 2.785855, 38.325684], [3.063624, 2.785855, 46.27314], [-0.002226, 0.0, 24.372046], [-0.011131, 0.0, 32.319502], [-0.020036, 0.0, 40.266958], [2.809274, 2.8115, 24.372046], [2.800369, 2.8115, 32.319502], [2.791464, 2.8115, 40.266958], [2.8115, 2.8115, 0.0], [-0.006678, 0.0, 28.345774], [-0.015583, 0.0, 36.29323], [-0.024488, 0.0, 44.240686], [2.804822, 2.8115, 28.345774], [2.795917, 2.8115, 36.29323], [2.787012, 2.8115, 44.240686], [2.823202, 5.555723, 26.358272], [2.814297, 5.555723, 34.305728], [2.805392, 5.555723, 42.253184], [5.602394, 2.744223, 26.359548], [5.593489, 2.744223, 34.307004], [5.584584, 2.744223, 42.25446], [2.795346, 0.067277, 22.38582], [2.786441, 0.067277, 30.333276], [2.777536, 0.067277, 38.280732], [2.768631, 0.067277, 46.228188], [0.00725, 2.878777, 30.331999], [-0.001655, 2.878777, 38.279455], [-0.01056, 2.878777, 46.226911]]}, "structure_after_relaxing_A": {"symbols": ["O", "O", "O", "O", "O", "O", "O", "O", "O", "O", "O", "O", "O", "O", "O", "O", "O", "O", "O", "O", "O", "O", "O", "O", "O", "O", "O", "O", "O", "O", "O", "O", "O", "Sc", "Sc", "Sc", "Sc", "Sc", "Sc", "Sc", "Sc", "Sc", "Sc", "Sc", "Bi", "Bi", "Bi", "Bi", "Bi", "Bi", "Bi", "Bi", "Bi", "Bi", "Bi", "O", "O", "O", "O", "O", "O", "O", "O", "O", "O", "O", "O", "O", "O", "O", "O", "O", "O", "O", "O", "O", "O", "O", "O", "O", "O", "O", "O", "O", "O", "O", "O", "O", "O", "O", "O", "O", "O", "O", "Sn", "Sn", "Sn", "Ti", "Ti", "Ti", "Ti", "Ti", "Ti", "Ti", "Sn", "Sn", "Sn", "Sr", "Sr", "Sr", "Sr", "Sr", "Sr", "Sr", "Sr", "Sr", "Sr", "Sr", "Sr", "Sr"], "cell": [[5.623, 0.0, 0.0], [0.0, 5.623, 0.0], [-0.028941, 0.0, 48.214414]], "positions": [[1.225285, 1.669901, 47.967742], [1.056577, 1.735019, 7.685198], [1.045718, 1.744016, 15.831251], [3.868077, 1.076481, 8.594935], [3.870101, 1.081283, 16.74925], [1.707308, 4.417607, 48.010357], [1.754923, 4.546519, 7.685198], [1.746624, 4.54753, 15.813793], [4.566423, 3.887981, 8.594935], [4.5727, 3.890783, 16.742356], [0.607192, 0.149827, 2.059443], [0.633472, 0.165321, 10.175083], [0.620401, 0.233429, 18.283891], [2.271239, 2.966323, 1.997435], [2.178028, 2.976821, 10.175083], [2.19122, 2.923225, 18.287841], [1.075638, 1.726698, 4.530635], [1.056577, 1.735019, 12.664968], [1.026656, 1.76447, 20.735271], [3.925081, 1.115238, 3.550525], [3.868077, 1.076481, 11.755231], [3.857207, 1.059755, 19.913834], [1.781791, 4.555202, 4.484917], [1.754923, 4.546519, 12.664968], [1.73687, 4.550854, 20.593584], [4.560719, 3.888956, 3.597028], [4.566423, 3.887981, 11.755231], [4.63158, 3.808531, 20.153195], [4.987486, 5.45544, 6.101159], [4.989528, 5.457679, 14.245116], [3.451278, 2.637267, 6.098971], [3.444972, 2.646179, 14.245116], [3.278703, 2.749606, 22.413078], [0.02804, -0.024317, 0.02688], [0.0, 0.0, 8.140066], [-0.018097, -0.003039, 16.256989], [2.8115, 2.8115, 8.140066], [2.824604, 2.821698, 16.2777], [-0.005953, -0.000854, 4.061879], [-0.0, 0.0, 12.210099], [0.047104, 0.022697, 20.32427], [2.817462, 2.800416, 4.05299], [2.8115, 2.8115, 12.210099], [2.742711, 2.818296, 20.34192], [2.820471, 5.387273, 1.977183], [2.862742, 5.420021, 10.175083], [2.830893, 5.451145, 18.350855], [5.491265, 2.596667, 2.000503], [5.571758, 2.608521, 10.175083], [5.602207, 2.573653, 18.324144], [2.7542, 0.194712, 6.098745], [2.760258, 0.202979, 14.245116], [0.050862, 3.002947, 6.095845], [0.051242, 3.014479, 14.245116], [-0.121766, 3.099536, 22.206571], [1.332635, 1.573758, 24.11447], [1.325998, 1.538531, 32.114787], [1.318014, 1.542198, 40.065215], [4.065691, 1.325186, 24.63944], [4.071409, 1.334478, 32.526269], [4.062029, 1.338199, 40.477433], [3.940667, 1.210025, 0.416127], [1.586833, 4.329357, 24.168611], [1.529329, 4.288522, 32.112734], [1.521591, 4.289954, 40.066505], [4.293389, 4.087033, 24.652163], [4.274741, 4.084469, 32.524217], [4.264813, 4.087009, 40.477042], [4.454281, 3.90962, 0.408283], [0.308697, 0.045658, 26.411575], [0.265481, 0.025645, 34.351957], [0.260535, 0.035189, 42.309949], [2.507398, 2.825826, 26.320336], [2.519304, 2.837145, 34.260775], [2.509872, 2.837011, 42.222676], [1.292062, 1.457667, 28.57679], [1.255457, 1.477022, 36.499997], [1.253503, 1.489, 44.484698], [4.169491, 1.296416, 28.1454], [4.133045, 1.272969, 36.088515], [4.128697, 1.28683, 44.052766], [1.454044, 4.331278, 28.561007], [1.458788, 4.350031, 36.497945], [1.458092, 4.357437, 44.477046], [4.331353, 4.16732, 28.128909], [4.336377, 4.145978, 36.086463], [4.328519, 4.152556, 44.039006], [5.256847, 5.448433, 22.377224], [5.333182, 5.595339, 30.288485], [5.326352, 5.597355, 38.234503], [5.302043, 5.574417, 46.197911], [3.08974, 2.792412, 30.381834], [3.072529, 2.785855, 38.325684], [3.120202, 2.771056, 46.317125], [-0.000642, 0.025714, 24.386375], [-0.011131, 0.0, 32.319502], [-0.018671, 0.002693, 40.276881], [2.816956, 2.834159, 24.40005], [2.800369, 2.8115, 32.319502], [2.791438, 2.813636, 40.271321], [2.707785, 2.79107, 0.013649], [0.003918, 0.004309, 28.35125], [-0.015583, 0.0, 36.29323], [-0.03328, 0.014567, 44.281642], [2.810124, 2.812482, 28.352609], [2.795917, 2.8115, 36.29323], [2.790522, 2.825099, 44.258876], [2.837534, 5.558723, 26.380462], [2.814297, 5.555723, 34.305728], [2.805633, 5.562596, 42.257413], [5.602187, 2.747766, 26.360635], [5.593489, 2.744223, 34.307004], [5.585604, 2.749524, 42.256373], [2.761712, 0.179245, 22.416042], [2.789345, 0.062838, 30.338822], [2.777536, 0.067277, 38.280732], [2.772456, 0.115062, 46.207338], [0.010542, 2.876398, 30.3337], [-0.001655, 2.878777, 38.279455], [-0.018145, 2.92973, 46.205552]]}}, "run_times": ["r²SCAN relaxation of a strained layer in the DFT code, 4 runs (20 atoms): 23 to 81 s each on 16 vCPUs (AMD EPYC).", "r²SCAN bands and permittivity of a strained layer in the DFT code, 2 runs (20 atoms): 62 to 178 s each on 16 vCPUs (AMD EPYC, Intel Xeon).", "r²SCAN, HSE06, dielectric-dependent hybrid and spin–orbit levels of a strained layer in the DFT code, 2 runs (20 atoms): 104 to 140 s each on 16 vCPUs (AMD EPYC).", "r²SCAN relaxation of the superlattice (120 atoms): 454 s on 16 vCPUs (Intel Xeon)."]}